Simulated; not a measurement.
{"formula": "SrCa3Pt2", "space_group": "Pmc2_1", "property": "relaxed structure and formation energy", "method": {"name": "r²SCAN", "program": "our DFT code", "known_error": "On alloys and other crystals with few anions or none in our tests, it missed measured formation enthalpies by 0.05 eV per atom and volumes by 1.5% on average. Its competing phases and elements may have used any of our builds. Put on one zero, their energies agreed within 0.13 meV per atom in nine of ten, but about one magnetic run in fifty ended in another state."}, "notes": ["A learned potential took the relaxation's first steps, and DFT finished it. No distortion of lower symmetry was looked for, except any that an order of spins or orbitals brings, so the crystal may be unstable against one.", "The values with spin–orbit coupling rest on a further run, with no atom moved. All the others leave it out. In our tests on six compounds, our DFT code and VASP differed by 0.01 eV per atom on average in the coupling's effect on the formation energy.", "The hull is built from a list of measured and predicted phases of these elements, in the same method. Most of those were relaxed by a learned potential and then loosely by DFT, which in a few left the potential's cell as it was.", "In our tests the cohesive energies of 22 transition metals missed by 0.4 eV per atom on average, and a compound carries its elements' errors in proportion.", "The states at the Fermi level are averaged over about 0.1 eV.", "A label such as Ca1 counts that element's sites, in the structure's order.", "The formation energy is relative to fcc Sr (ferromagnetic in r²SCAN, unlike the real metal; the moments lower that metal by about 8 meV per Sr atom), fcc Ca and fcc Pt.", "Our list of phases has no other structure of this formula, so none was compared."], "structure": {"cell": {"a": 4.519, "b": 9.19, "c": 7.841}, "sites": [["Sr", "2a", 0, 0.0822, 0], ["Ca", "2a", 0, 0.3225, 0.3788], ["Ca", "2b", 0.5, 0.1894, 0.6686], ["Ca", "2b", 0.5, 0.4211, 0.0508], ["Pt", "2a", 0, 0.3751, 0.7586], ["Pt", "2b", 0.5, 0.1317, 0.2898]], "relaxed_in": "r²SCAN", "before_relaxation": {"source": "a calculated one from the Alexandria database", "space_group": "Pmc2_1", "cell": {"a": 4.546, "b": 9.209, "c": 7.894}, "sites": [["Sr", "2a", 0, 0.0823, 0], ["Ca", "2a", 0, 0.3216, 0.3803], ["Ca", "2b", 0.5, 0.1893, 0.6696], ["Ca", "2b", 0.5, 0.4208, 0.0526], ["Pt", "2a", 0, 0.3761, 0.7594], ["Pt", "2b", 0.5, 0.1307, 0.2907]]}}, "values": {"formation_energy_eV_per_atom": -0.785, "energy_above_hull_meV_per_atom": 11, "cohesive_energy_eV_per_atom": 4.02, "band_gap_eV": 0.0, "states_at_fermi_level_per_eV_per_atom": 0.32, "unenhanced_sommerfeld_coefficient_mJ_per_K2_per_mol_of_atoms": 0.76, "density_g_per_cm3": 6.1, "volume_Å3_per_atom": 27.14, "magnetic_order": "none", "formation_energy_with_spin_orbit_eV_per_atom": -0.752, "band_gap_with_spin_orbit_eV": 0.0, "states_at_fermi_level_with_spin_orbit_per_eV_per_atom": 0.31, "dimensions_of_bonding": 3, "is_polar": true, "nearest_neighbours_Å": {"Ca–Pt": 2.92, "Sr–Pt": 3.24}, "neighbours": {"Sr": "5 Pt (2 at 3.24, 1 at 3.29 and 2 at 3.42 Å) and 8 Ca at 3.58 to 3.87 Å", "Ca1": "4 Pt (1 at 2.93, 2 at 2.94 and 1 at 3.02 Å), 6 Ca (2 at 3.43, 2 at 3.53 and 2 at 3.54 Å) and 2 Sr at 3.70 and 3.84 Å [distorted cuboctahedron]", "Ca2": "4 Pt (2 at 2.92, 1 at 3.02 and 1 at 3.10 Å), 4 Ca (2 at 3.43, 1 at 3.68 and 1 at 3.70 Å) and 4 Sr (2 at 3.58 and 2 at 3.62 Å) [distorted cuboctahedron]", "Ca3": "5 Pt (3 at 3.25 and 2 at 3.36 Å), 6 Ca at 3.53 to 3.70 Å and 2 Sr at 3.87 Å", "Pt1": "8 Ca at 2.92 to 3.36 Å and 1 Sr at 3.29 Å", "Pt2": "5 Ca at 2.94 to 3.25 Å and 4 Sr (2 at 3.24 and 2 at 3.42 Å)"}, "lowest_mixture_of_other_formulas": [{"formula": "SrCaPt", "space_group": "Pnma", "share_of_atoms": 0.5, "formation_energy_eV_per_atom": -0.775, "structure_is_by_analogy": true}, {"formula": "Ca7Pt3", "space_group": "Pnma", "share_of_atoms": 0.333, "formation_energy_eV_per_atom": -0.769, "structure_is_by_analogy": true}, {"formula": "Ca3Pt2", "space_group": "R-3", "share_of_atoms": 0.167, "formation_energy_eV_per_atom": -0.911, "structure_is_from": "the Materials Project"}], "energy_above_that_mixture_meV_per_atom": 11}, "notes_on_the_results": {"notes": ["The relaxed crystal is itself among the listed phases, one from Alexandria.", "No lower state came from starting with parallel spins."]}, "run_times": {"relaxation_and_ground_state": ["The learned potential PET-MAD, first guess at the structure, which DFT may not use (12 atoms): 10 s on 4 vCPUs (AMD EPYC).", "Our DFT code, r²SCAN single point, 4 runs (12 atoms): from 21 s (108 k-points, light settings) to 46 s (108 k-points, spin-polarised, light settings) on 4 vCPUs (AMD EPYC), summing to 2.4 min.", "Our DFT code, r²SCAN single point (12 atoms, 280 k-points): 16 s on 16 vCPUs (AMD EPYC).", "Our DFT code, r²SCAN relaxation (12 atoms, 112 k-points, 4 steps): 17 s on 16 vCPUs (AMD EPYC).", "Our DFT code, r²SCAN single point with band energies (12 atoms, 144 k-points, bands at 137 k-points): 34 s on 16 vCPUs (AMD EPYC).", "Our DFT code, r²SCAN single point with density of states (12 atoms, 72 k-points, 576-point k-mesh for the density of states): 25 s on 16 vCPUs (AMD EPYC).", "Our DFT code, r²SCAN+SOC single point with density of states (12 atoms, 72 k-points, 576-point k-mesh for the density of states): 1.7 min on 16 vCPUs (AMD EPYC).", "Together these used 63 vCPU-minutes."]}}